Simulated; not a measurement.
{"formula": "Ba4CaMg", "space_group": "P4/mmm", "property": "surface energy and work function", "of": {"face": "(1 0 0)", "terminations": ["2 Ba (out of Ba2Ca), with Ba2Mg at 2.22 Å beneath it as cut", "Ca (out of Ba2Ca), with Ba2Mg at 2.22 Å beneath it as cut"]}, "method": {"name": "r²SCAN on a slab", "program": "dft", "known_error": "In our r²SCAN tests on four faces of Fe and Ni, work functions were 0.25 to 1.0 eV too low, and Fe's mean surface energy matched measurement; other magnets' are untested."}, "notes": ["The slab was started in the crystal's magnetic order, and no other was tried at the face.", "The surface stress is rough: in our test on one face of a metal, it went from 0.8 to 1.9 N/m with the mesh and the thickness.", "The cut shares one plane's atoms unevenly between the two sides, and a face that ends in a whole plane can have very different values.", "The slab's two sides differ, so its energy and stress are their means, and any pair of numbers is in the order of the terminations.", "The slab is bare and stoichiometric. A learned potential (PET-OMat) chose its cut and starting positions, from which r²SCAN relaxed it, with its middle held. A reconstruction may have been missed, and no other thickness was tried."], "caution": "The crystal's structure or ground state is in some doubt; see the notes after the results.", "structure": {"cell": {"a": 4.433, "c": 16.691}, "sites": [["Ba", "2g", 0, 0, 0.3739], ["Ba", "2h", 0.5, 0.5, 0.1678], ["Ca", "1a", 0, 0, 0], ["Mg", "1d", 0.5, 0.5, 0.5]], "relaxed_in": "r²SCAN", "starting_structure": "a calculated one from the Alexandria database", "slab": {"atoms": 36, "thickness_A": 13.3, "surface_cell": {"a": 8.85, "b": 17.27, "gamma": 104.9}}}, "values": {"mean_surface_energy_J_per_m2": 0.43, "work_function_eV": [2.44, 2.81], "mean_tensile_surface_stress_averaged_over_directions_N_per_m": 0.3, "outer_atoms_move_out_from_slab_middle_A": [{"Ba": -0.13}, {"Ca": -0.47}]}, "ground_state": {"method": "r²SCAN", "program": "dft", "energy_above_hull_meV_per_atom": 22, "magnetic_order": "antiferromagnetic"}, "notes_on_the_results": {"notes": ["The cut breaks 10.8 Ba–Ba (4.44 to 4.66 Å), 5.4 Ba–Ca (4.19 to 4.22 Å) and 5.4 Ba–Mg (3.77 to 3.78 Å) bonds per nm², for the two new faces together.", "Another cut of this face gives 0.43 J/m², as the mean of its two sides.", "Another cut of this face gives 0.45 J/m².", "The remaining notes are on the crystal's structure and ground state.", "DFT often gives a metal weak moments that the real one lacks, so this one's may not be real.", "In its magnetic order, a distortion shifts atoms by up to 0.02 Å, which is averaged out in the structure that is given."]}, "run_times": {"this_property": ["The learned potential PET-OMat, first guess at the structure, which DFT may not use (12 atoms): 10 s on 4 vCPUs (Intel Xeon).", "The learned potential PET-OMat, screening and relaxations of candidate slabs, 3 runs (at most 96 atoms): from 35 s (1 face) to 2.6 min (13 faces) on 16 vCPUs, summing to 3.9 min.", "r²SCAN relaxation in a fixed cell, 7 runs (spin-polarised, cell with vacuum): from 77 s (12 atoms, 45 k-points, 5 steps) to 27 min (36 atoms, 15 k-points, 5 steps) on 16 vCPUs, summing to 82 min.", "r²SCAN single point, 10 runs (spin-polarised): from 85 s (12 atoms, 91 k-points, cell with vacuum) to 19 min (36 atoms, 28 k-points, cell with vacuum) on 16 vCPUs, summing to 75 min.", "Together these used 43 vCPU-hours.", "These runs were for 7 cuts of its faces together."]}}